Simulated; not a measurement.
{"formula": "Y4Zn2InAl", "space_group": "R-3m", "property": "optical response and colour of a metal", "method": {"name": "r²SCAN", "program": "dft", "known_error": "In our tests on 21 metals, its reflectance near 633 nm missed the measured one by 4 percentage points in the median, but by 19 to 28 in copper, TiN and AuAl₂, and in an earlier test by 38 in VN."}, "notes": ["The spectrum is that of independent particles, without local fields or spin–orbit coupling. The free electrons' damping isn't calculated, but taken as 0.1 eV. The transitions between bands are smeared by 0.1 eV, and their lifetimes, which would smooth peaks and dips, are left out.", "A reflectance is a flat surface's at normal incidence, and the colour is that of its mirror reflection in daylight. They and ε are means over polarisations. The film is free-standing and has that mean ε, and the sunlight is AM1.5G. The sphere is far smaller than the wavelength, and a value for a range is a mean over photon energy. The dip is the lowest clear local minimum from 390 to 750 nm, and its place is only rough.", "The lowest plasmon is taken as the first energy at which ε₁ rises through zero with an ε₂ under 2, or under 5 if that zero is sharp. The strongest peak of energy loss can lie far higher. Over 8 eV ε₁ often grazes zero, so the plasmon can be many eV wide, and another zero could have counted. Its energy hasn't been tested against measurement."], "values": {"unscreened_plasma_energy_of_free_electrons_eV": 2.68, "least_unscreened_plasma_energy_over_polarisations_eV": 2.41, "polarisation_of_plasmon_and_onset": "across c", "lowest_plasmon_eV": 12.8, "interband_onset_eV": null, "reflectance_percent": {"450 nm": 55, "550 nm": 55, "633 nm": 55, "650 nm": 54}, "permittivity_at_633_nm": {"ε1": 2.9, "ε2": 24}, "dip_in_reflectance": {"wavelength_nm": 470, "reflectance_percent": 54}, "interband_ε2": {"0.5 eV": 29, "0.75 eV": 14, "1 eV": 15, "1.25 eV": 30, "1.5 eV": 31, "2 eV": 24, "3 eV": 15, "5 eV": 4.7}, "colour_CIELAB": {"L*": 79, "a*": 0, "b*": 0, "C*": 0}, "sunlight_absorbed_by_an_opaque_piece_percent": 45, "daylight_through_a_10_nm_film_percent": 20, "width_of_hyperbolic_range_eV": 0.0, "absorption_of_a_small_sphere_in_water_um2_per_um3": {"400 to 700 nm": 14, "700 to 1350 nm": 3.8}, "mean_interband_ε2_from_800_to_2500_nm": 23}, "structure": {"cell": {"a": 5.131, "c": 25.174}, "sites": [["Y", "6c", 0, 0, 0.1275], ["Y", "6c", 0, 0, 0.3776], ["Zn", "6c", 0, 0, 0.2492], ["In", "3a", 0, 0, 0], ["Al", "3b", 0, 0, 0.5]], "relaxed_in": "r²SCAN", "starting_structure": "a calculated one from the Alexandria database"}, "ground_state": {"method": "r²SCAN", "program": "dft", "energy_above_hull_meV_per_atom": 20, "magnetic_order": "none"}, "notes_on_the_results": {"notes": ["The free electrons' plasma energy is 2.68 eV (2.8 across c and 2.4 along c). The plasmon is given for light polarised across c, where the crystal conducts best. That polarisation's ε₁ first rises through zero at 0.75 eV, but with an ε₂ of 13 that is too damped to count as a plasmon. The lowest zero that is sharp, or has little loss, is the plasmon at 12.80 eV.", "Up to 8 eV, the mean ε₂ of the transitions between bands has local peaks of 34 at 1.4 eV and 6.3 at 6.2 eV. For light polarised across c, the ε₂ of the transitions between bands is already over 1 at 0.3 eV, the lowest energy that is looked at, so no onset is given. A clear window, in which it stays under 1 just above the plasmon, is looked for only where the plasmon lies under 5 eV.", "The absorption of a small sphere of it in water has no strong, clear peak between 0.5 and 5 eV, but rises to 111 μm² per μm³ by 5 eV. The sphere's plasmon needs ε₁ near −3.5 and a small ε₂."]}, "run_times": {"this_property": ["r²SCAN single point with independent-particle optics (8 atoms, 338 k-points, 169-point k-mesh for the optics, 118 bands, k·p interpolation between the k-points): 58 s on 4 vCPUs (AMD EPYC)."]}}